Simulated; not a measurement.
{"formula": "ZnS", "space_group": "P6_3mc", "property": "band gap under pressure", "method": {"name": "r²SCAN, from cells of slightly less and more volume with the shape and atoms relaxed, at 0 K", "program": "dft", "known_error": "In our tests of r²SCAN on nine mostly stiff crystals without moments, the gap's dE/d ln V was on average 1.0 eV from the measured one and its dE/dP 7 meV per GPa, though a soft crystal's error per GPa can be many times that."}, "notes": ["The remaining notes are on the crystal's structure and ground state.", "The gap in r²SCAN is typically 20 to 30% too narrow, by our tests."], "structure": {"cell": {"a": 3.806, "c": 6.245}, "sites": [["Zn", "2b", "1/3", "2/3", 0], ["S", "2b", "1/3", "2/3", 0.3743]], "relaxed_in": "r²SCAN", "starting_structure": "a measured one from the Crystallography Open Database"}, "values": {"gap_slope_with_pressure_meV_per_GPa": 59.4, "gap_slope_with_log_volume_eV": -4.65, "least_direct_gap_slope_with_log_volume_eV": -4.65, "hydrostatic_bulk_modulus_GPa": 78.2}, "measured": ["The measured bulk modulus is 76.4 GPa, from the elastic constants (assessed by Ulian et al., American Mineralogist, 2020).", "Crystals usually soften as they warm, so a modulus that is measured at room temperature tends to lie below the true one at 0 K.", "Measured on ZnS (phase not stated): pressure slope of the gap 67 meV/GPa.", "Measured on ZnS (phase not stated): pressure slope of the gap 57 meV/GPa (direct gap).", "Measured on ZnS (β, F-43m): pressure slope of the gap 57 meV/GPa."], "ground_state": {"method": "r²SCAN", "program": "dft", "energy_above_hull_meV_per_atom": 0, "band_gap_eV": 2.78, "magnetic_order": "none"}, "notes_on_the_results": {"notes": ["With 2% less and more volume (steps of 0.02 in ln V), and the shape and atoms relaxed, the pressure changes by +1.63 and −1.50 GPa, which is a bulk modulus of 78.2 GPa. Each 1% of volume changes a by 0.34% and c by 0.31%.", "The r²SCAN gap changes by +93 meV when squeezed and by −93 meV when stretched, so dE/d ln V is −4.65 eV and dE/dP is 59.4 meV per GPa.", "The gap stays direct, so the least direct gap has nearly the same slope."]}, "run_times": {"this_property": ["r²SCAN relaxation in a fixed cell, 5 runs (4 atoms, 600 k-points): from 3 s (1 step) to 7 s (3 steps) on 4 vCPUs (AMD EPYC), summing to 25 s.", "r²SCAN single point with band energies, 3 runs (4 atoms, 144 k-points, bands at 48 k-points): 2 s each on 4 vCPUs (AMD EPYC), summing to 6 s.", "Together these used 2.1 vCPU-minutes."]}}